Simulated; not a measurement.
{"formula": "ScMnCu4", "space_group": "F-43m", "property": "orbital make-up of the electronic states", "method": {"name": "r²SCAN, with Löwdin's projections of the states", "program": "our DFT code", "known_error": "In our tests on 61 crystals, our DFT code and VASP agreed within 0.05 eV on a centre and 1 point on a share nine times in ten, but another choice of orbitals often changes a share by 10 to 60% of itself, and typically moves a centre by 0.1 eV, or by 0.3 for an early metal's d and 0.7 for a metal's p."}, "notes": ["Our DFT code projects the states on free atoms' orbitals, made orthogonal by Löwdin's method, and our own script averages over energy, so counts and shares are approximate.", "A shell's centre is the mean energy of the middle 80% of its filled states, over all its element's atoms, and its marks are the means around their 10% and 90% points. Its count includes its share of the bonds, so a formally empty shell has one too.", "Energies are from the Fermi level, and states are counted down to −12 eV, or −17 for Sc 3d. A shell may have gaps between its marks, so its centre is a mean and needn't be a level. Weight in a distant band can pull a mark far out, and the centre too.", "Densities of states are of both spins, and are converged to about 5%, except beside narrow peaks and in dips. Those at the Fermi level are averaged over about 0.1 eV, so beside a steep edge they take in its tail.", "The d shell of Sc is wide enough to take in part of the neighbours' states, so its weight in the filled states and at the Fermi level can be too high.", "The remaining notes are on the crystal's structure and ground state.", "r²SCAN can give a metal moments that are too large, or that the real one lacks, and can choose the wrong order."], "caution": "Some of these results are doubtful; see the notes after them.", "values": {"filled_shells": {"Sc 3d": {"electrons_per_atom": 2.0, "centre_eV": -2.25, "lower_mark_eV": -5.1, "upper_mark_eV": -0.2}, "Mn 3d": {"electrons_per_atom": 5.4, "centre_eV": -3.62, "lower_mark_eV": -4.8, "upper_mark_eV": -1.9}, "Cu 3d": {"electrons_per_atom": 9.7, "centre_eV": -3.28, "lower_mark_eV": -4.5, "upper_mark_eV": -2.1}}, "states_at_the_fermi_level_per_eV_per_atom": 0.57, "mean_states_per_eV_per_atom_in_ranges_from_the_fermi_level": {"−1.5 to 0 eV": 0.44, "−0.3 to 0 eV": 0.61, "0 to 0.3 eV": 0.61, "0 to 1.5 eV": 0.61}, "shares_at_the_fermi_level_percent": {"Sc 3d": 24, "Cu 3d": 18, "Mn 3d": 15, "the rest": 43}, "states_at_the_fermi_level_per_eV_per_atom_of_its_element": {"Sc 3d": 0.8, "Mn 3d": 0.52, "Cu 3d": 0.16}}, "structure": {"cell": {"a": 6.923}, "sites": [["Sc", "4a", 0, 0, 0], ["Mn", "4c", 0.25, 0.25, 0.25], ["Cu", "16e", 0.6244, 0.6244, 0.6244]], "relaxed_in": "r²SCAN", "starting_structure": "a calculated one from the Alexandria database"}, "ground_state": {"method": "r²SCAN", "program": "our DFT code", "energy_above_hull_meV_per_atom": 19, "magnetic_order": "ferromagnetic"}, "notes_on_the_results": {"notes": ["Within 1.5 eV of the Fermi level the density of states, per eV and atom and averaged over about 0.1 eV, is highest (1.25) at +0.85 eV. It stays above half of that from +0.68 to +0.97 eV. Within 1.5 eV of the Fermi level it is lowest (0.27) at −1.20 eV.", "The rest of the states lies in shells that aren't named, such as most elements' outer s, or in no orbital, as between the atoms. At the Fermi level it is so large that the named shells are a poor description. Most metals' empty p shells aren't projected on, so their neighbours' counts and shares take in part of that weight."]}, "run_times": {"this_property": ["Our DFT code, r²SCAN single point with density of states (6 atoms, 9×9×9 k-mesh, 17×17×17 k-mesh for the density of states, spin-polarised): 2.3 min on 4 vCPUs (Intel Xeon)."]}}